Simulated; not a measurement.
{"formula": "CrSnSe2", "space_group": "P1", "property": "Mössbauer parameters", "of": {"nucleus": "119Sn"}, "method": {"name": "r²SCAN", "program": "dft", "known_error": "In our tests its isomer shifts missed 27 measured ones by 0.12 mm/s on average, and its splittings were typically a quarter off, and too large for tin(II)."}, "notes": ["The parameters are for atoms at rest. Velocities are for the γ ray of 23.87 keV. The splitting has the sign of eQVzz, for the excited level's tabulated quadrupole moment Q of −132 mb (Stone, IAEA, INDC(NDS)-0833, 2021). A site's number counts its element's sites in the structure's order.", "The hyperfine field rests on the calculated magnetic order, leaves out its orbital and dipolar parts, and isn't given as a value. At Sb in Pd₂MnSb it was 15% too large (Phys. Rev. C 13, OSTI 7362589).", "The isomer shift is against CaSnO₃ or SnO₂, from the density at the nucleus by a straight line that is fitted to the measured shifts of 27 sites. How well it ranks similar crystals hasn't been tested.", "Spin–orbit coupling is left out, which can move the gradients at and beside Sn. In our tests it moved some heavy elements' by next to nothing, and Bi's in Bi₂Se₃ by over half.", "The gradients are those of the magnetic state, whose order, uneven filling of the orbitals or slight distortion can give a site a gradient or an asymmetry that the structure's symmetry forbids.", "The remaining notes are on the crystal's structure and ground state.", "r²SCAN can choose the wrong magnetic order, or give one to a crystal that really has none."], "caution": "The crystal's structure or ground state is in some doubt; see the notes after the results.", "structure": {"cell": {"a": 3.673, "b": 6.603, "c": 8.931, "alpha": 76.98, "beta": 78.25, "gamma": 73.91}, "sites": [["Cr", "1a", 0, 0, 0], ["Cr", "1a", 0.1145, 0.6026, 0.1653], ["Sn", "1a", 0.3087, 0.6487, 0.825], ["Sn", "1a", 0.6922, 0.1501, 0.4596], ["Se", "1a", 0.0412, 0.4525, 0.4612], ["Se", "1a", 0.4603, 0.8759, 0.2038], ["Se", "1a", 0.5813, 0.0361, 0.7984], ["Se", "1a", 0.7711, 0.389, 0.0631]], "relaxed_in": "r²SCAN", "starting_structure": "a calculated one from the Alexandria database"}, "values": {"sites": {"Sn1": {"isomer_shift_mm_per_s": 3.42, "quadrupole_splitting_mm_per_s": 2.27, "Vzz_1e21_V_per_m2": -27.3, "asymmetry": 0.06, "Vzz_axis": "at 28° to its shortest bond (to Cr)", "contact_hyperfine_field_T": null}, "Sn2": {"isomer_shift_mm_per_s": 3.29, "quadrupole_splitting_mm_per_s": -2.22, "Vzz_1e21_V_per_m2": 24.7, "asymmetry": 0.73, "Vzz_axis": "towards a neighbouring Se", "contact_hyperfine_field_T": null}}, "mean_isomer_shift_mm_per_s": 3.36}, "ground_state": {"method": "r²SCAN", "program": "dft", "energy_above_hull_meV_per_atom": 117, "magnetic_order": "antiferromagnetic"}, "notes_on_the_results": {"notes": ["At Sn1 the calculation gives a contact hyperfine field of size 0.1 T.", "At Sn2 the calculation gives a contact hyperfine field of size 3.9 T.", "By Löwdin's projections, Sn1's valence shell holds 1.85 s and 1.92 p electrons, of which the p orbital along the axis of Vzz holds 0.88 electrons, and the two across it 0.52 each on average; Sn2's valence shell holds 1.81 s and 1.83 p electrons, of which the p orbital along the axis of Vzz holds 0.49 electrons, and the two across it 0.67 each on average. These counts move charge from anions to cations, so they compare only between sites with like neighbours, and to about 0.03 electron. In our tests such counts followed large changes of a gradient, but not always those of about 10%. In a few test crystals an s electron was worth about +3.6 mm/s of shift, and a p electron −0.4.", "The remaining notes are on the crystal's structure and ground state.", "The crystal's relaxation began in space group Cm with 8 atoms in the primitive cell, and didn't keep that symmetry.", "Without a U, the gap in r²SCAN of a compound with moments on an open d shell can be several times too narrow."]}, "run_times": {"this_property": ["r²SCAN single point with electric field gradients (16 atoms, 120 k-points, spin-polarised): 52 s on 16 vCPUs (AMD EPYC).", "r²SCAN single point (16 atoms, 120 k-points, spin-polarised): 68 s on 16 vCPUs (AMD EPYC).", "Together these used 32 vCPU-minutes."]}}